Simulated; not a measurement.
{"property": "binding energies and charge levels of a defect pair", "host": "α-quartz SiO₂", "formula": "SiO2", "space_group": "P3_221", "defect": "C on a site of Si next to an interstitial Li", "symbol": "C_Si–Li_i", "method": "The defects' values and the gaps are calculated by DFT, and not measured. The main ones are the hybrid HSE06's, with PBE0's and r²SCAN's beside them where those were obtained. The program is the DFT code, a plane-wave PAW code, at 420 eV, with one mean-value k-point in each supercell. In every functional the cell is held at r²SCAN's lattice, and the host's sites and the distances between them are r²SCAN's. At each charge r²SCAN relaxed many starts in the small cell (sites, bonds made or broken, spins and random moves), and the best of those in the main cell. HSE06 then relaxed the best few at the charges that might be stable, with further starts where a carrier might settle on one atom. PBE0, whose gap is wider, relaxed HSE06's lowest states again. Charged cells have Kumagai and Oba's correction (Phys. Rev. B 89, 195205), by our own code, with the static permittivity. Band edges are the perfect crystal's in the same functional, a hybrid's from a coarse mesh plus r²SCAN's change to a fine one, and they aren't shifted to the measured gap. As a check of the size, r²SCAN's lowest structures were relaxed again in the large cell. There is no spin–orbit coupling, dispersion term or vibrational energy. Each run's spin is collinear and fixed. Open shells with no net spin were tried only on dangling bonds in a covalent crystal, or where some moments had turned over by themselves. Holes on separate anions were mostly tried only with parallel spins, so their net spin is undecided.", "known_error": "Against 60 measured levels of pairs, most of them in Si and none a deep one in an oxide, this method's HSE06 missed by 0.09 eV on average and by at most 0.42, so close levels or spins may be in the wrong order, and 14 of the 60 came out metastable or at or beyond a band's edge. Against 18 measured binding energies HSE06 missed by 0.21 eV on average and by at most 0.74, nearly always binding too strongly. Other functionals' values weren't checked against measurements. Levels in wide-gap oxides and nitrides are probably less sure, since they move with the share of exact exchange. The large cell moved about 95% of r²SCAN's levels and bindings by 0.09 eV or less, though it tends to move a layered host's further. Searching 61 defects again, with three times the random moves, found a lower state in HSE06 for 5 of them, by 0.2 to 0.5 eV, and at 7 of 183 stable charges.", "definitions": "The two parts are nearest neighbours of their kinds of site, and an interstitial lies beside its partner or on an atom beside it. A binding energy is the separate parts' energy less the pair's, so it's positive where they attract. At a fixed charge the parts share it in the cheapest way that their counted states allow, which may leave a hole (h⁺) or an electron (e⁻) to the crystal. At a given Fermi level each has its own stable charge, and electrons come and go at that level. A neutral defect is the lowest of its neutral state and its charged ones with their carriers given to the crystal, at the band's edge or self-trapped. Each charge has the lowest sites, shape and spin that were found for it, so a level may join states on unlike sites. Levels are thermodynamic. Stable charges, structures and unlabelled values are HSE06's. A level at or just beyond an edge is of a localised state, and may lie inside the real gap, above all where HSE06's is too narrow. Another functional's values are for the same charges, from its own valence band, and may lie outside its own gap. They're left out where no such state was obtained in it, or its lowest isn't counted. A state isn't counted if a carrier has over 30% of its weight spread on the far half of the atoms, so shallow, hydrogen-like levels are missing, and such a donor or acceptor shows as charged across the gap. Nor is one in which the host breaks down at an extreme charge, by joining its anions with more holes than the parts bring or by further atoms leaving their sites, though most that have a milder charge's shape do count, as do most pairs with v_O at +2. Such states weren't searched in full. A state's energy is its cell's less the perfect cell's, with its electrons exchanged at the valence band's top and no reservoir for its atoms. Its nearest atoms are in Å from its middle. An atom's moment is the spin in its share of the cell, which can be a neighbour's dangling bond's. A small v is a vacancy.", "notes_with_values_in_HSE06_unless_they_name_another_method": ["Some of these results are doubtful; see the notes after them."], "band_gap_eV": {"HSE06": 7.78, "PBE0": 8.55, "r2SCAN": 6.6}, "binding_energies": {"at_fixed_charge": [{"reaction": "C_Si(0) + Li_i(+1) → C_Si–Li_i(+1)", "binding_eV": {"HSE06": 0.16, "PBE0": 0.16, "r2SCAN": 0.17, "r2SCAN_in_the_large_cell": 0.17}}, {"reaction": "C_Si(0) + Li_i(0) → C_Si–Li_i(0)", "binding_eV": {"HSE06": 1.87, "r2SCAN": 2.0}}, {"reaction": "C_Si(0) + Li_i(-1) → C_Si–Li_i(-1)", "binding_eV": {"HSE06": 2.1, "PBE0": 2.1, "r2SCAN": 2.4, "r2SCAN_in_the_large_cell": 2.36}}], "by_fermi_level_in_HSE06": [{"fermi_level": "the valence band's top", "reaction": "C_Si(+1) + Li_i(+1) + e⁻ → C_Si–Li_i(+1)", "doubt": "Undecided, since in HSE06 it would move by -0.6 eV with the rearranged states that aren't counted.", "binding_eV": {"HSE06": -0.65}}, {"fermi_level": "mid-gap", "reaction": "C_Si(0) + Li_i(+1) → C_Si–Li_i(+1)", "binding_eV": {"HSE06": 0.16}}, {"fermi_level": "the conduction band's bottom", "reaction": "C_Si(-2) + Li_i(-1) → C_Si–Li_i(-1) + 2 e⁻", "doubt": "Undecided, since in HSE06 it would move by -0.5 eV with the rearranged states that aren't counted.", "binding_eV": {"HSE06": 1.77}}], "between_neutral_defects_in_HSE06": {"binding_eV": {"HSE06": 1.87}, "with_their_carriers_in_the_crystal": []}}, "stable_charges_in_HSE06": [1, 0, -1], "charge_transition_levels": [{"transition": "(+1/0)", "above_valence_band_eV": {"HSE06": 5.72, "PBE0": 6.11, "r2SCAN": 4.65, "r2SCAN_in_the_large_cell": 4.71}, "below_conduction_band_in_HSE06_eV": 2.07}, {"transition": "(0/-1)", "above_valence_band_eV": {"HSE06": 5.87, "PBE0": 6.26, "r2SCAN": 4.89, "r2SCAN_in_the_large_cell": 4.88}, "below_conduction_band_in_HSE06_eV": 1.91}], "parts_alone": {"C_Si": {"stable_charges_in_HSE06": [1, 0, -2], "charge_transition_levels": [{"transition": "(+1/0)", "above_valence_band_eV": {"HSE06": 0.8, "PBE0": 1.2, "r2SCAN": 0.06, "r2SCAN_in_the_large_cell": 0.04}, "below_conduction_band_in_HSE06_eV": 6.98}, {"transition": "(0/-2)", "above_valence_band_eV": {"HSE06": 7.62, "PBE0": 8.01, "r2SCAN": 6.61, "r2SCAN_in_the_large_cell": 6.65}, "below_conduction_band_in_HSE06_eV": 0.16}], "levels_of_metastable_charges_between": [{"transition": "(-1/-2)", "above_valence_band_eV": {"HSE06": 7.36, "PBE0": 7.76, "r2SCAN": 6.46, "r2SCAN_in_the_large_cell": 6.46}, "below_conduction_band_in_HSE06_eV": 0.42}]}, "Li_i": {"stable_charges_in_HSE06": [1, -1], "charge_transition_levels": [{"transition": "(+1/-1)", "above_valence_band_eV": {"HSE06": 6.76, "PBE0": 7.16, "r2SCAN": 5.89, "r2SCAN_in_the_large_cell": 5.89}, "below_conduction_band_in_HSE06_eV": 1.02}], "levels_of_metastable_charges_between": [{"transition": "(+1/0)", "above_valence_band_eV": {"HSE06": 7.43, "r2SCAN": 6.48}, "below_conduction_band_in_HSE06_eV": 0.35}, {"transition": "(0/-1)", "above_valence_band_eV": {"HSE06": 6.1, "r2SCAN": 5.29}, "below_conduction_band_in_HSE06_eV": 1.69}]}}, "states": [{"method": "HSE06", "charge": 2, "stable_for_fermi_levels_eV": null, "net_spin_μB": 1, "structure": "One C lies 0.73 Å from a 4-fold site of Si, with 3 O at 1.26 to 1.31 Å. One Li lies between the sites, with 4 O at 1.91 to 2.15 Å and 1 Si at 2.58 Å. Those two atoms are 2.89 Å apart. Its largest moments, in μB, are 0.90 on O.", "energy_eV": {"HSE06": 181.736}, "of_which_Kumagai_Oba_correction_eV": 1.402}, {"method": "HSE06", "charge": 1, "stable_for_fermi_levels_eV": [0.0, 5.72], "net_spin_μB": 0, "structure": "One C lies on a 4-fold site of Si, with 4 O at 1.36 to 1.42 Å. One Li lies between the sites, with 4 O at 1.93 to 2.02 Å and 1 C at 2.49 Å. Those two atoms are 2.49 Å apart.", "energy_eV": {"HSE06": 181.576}, "of_which_Kumagai_Oba_correction_eV": 0.356, "nearest_atoms": ["C 1.24 0.00 0.01", "Li -1.24 0.00 -0.01", "O 2.00 -0.51 1.01", "O 2.02 0.50 -0.99", "O 0.34 0.96 0.53", "O 0.34 -0.96 -0.53", "O -2.82 -0.67 1.03", "O -2.84 0.68 -1.05"], "next_state_found": {"method": "HSE06", "higher_by_eV": {"HSE06": 0.04}, "net_spin_μB": 0, "structure": "One Li lies between the sites, with 5 O at 1.92 to 2.38 Å and 1 Si at 2.56 Å. One C lies on a 4-fold site of Si, with 4 O at 1.35 to 1.43 Å. Those two atoms are 2.62 Å apart."}}, {"method": "HSE06", "charge": 0, "stable_for_fermi_levels_eV": [5.72, 5.87], "net_spin_μB": 1, "structure": "One Li lies between the sites, with 4 O at 1.70 to 2.26 Å. One C lies between the sites, with 3 O at 1.32 to 1.40 Å. A 4-fold site of Si is empty, 2.07 Å from the Li and 1.04 Å from the C. Those two atoms are 2.87 Å apart. Its largest moments, in μB, are 0.66 on C, 0.10 on O and 0.10 on O.", "energy_eV": {"HSE06": 187.292}, "of_which_Kumagai_Oba_correction_eV": 0, "nearest_atoms": ["Li 1.00 -1.28 -0.13", "C -0.95 0.79 0.29", "O -0.12 1.59 0.95", "O -1.12 1.06 -1.02", "O -0.71 -0.57 0.55", "O 1.74 0.13 -0.73", "O 1.30 -3.18 -1.18"], "next_state_found": {"method": "HSE06", "higher_by_eV": {"HSE06": 0.13}, "net_spin_μB": 1, "structure": "One Li lies between the sites, with 4 O at 1.73 to 2.15 Å. One C lies 0.90 Å from a 4-fold site of Si, with 3 O at 1.33 to 1.40 Å. Those two atoms are 2.90 Å apart. Its largest moments, in μB, are 0.66 on C, 0.10 on O and 0.10 on O."}}, {"method": "HSE06", "charge": -1, "stable_for_fermi_levels_eV": [5.87, 7.78], "net_spin_μB": 0, "structure": "One Li lies between the sites, with 2 O at 1.71 to 1.73 Å. One C lies between the sites, with 2 O at 1.31 to 1.34 Å. A 4-fold site of Si is empty, 1.90 Å from the Li and 1.47 Å from the C. Those two atoms are 3.29 Å apart.", "energy_eV": {"HSE06": 193.164}, "of_which_Kumagai_Oba_correction_eV": 0.385, "nearest_atoms": ["Li 0.96 -1.42 -0.12", "C -1.01 1.18 0.26", "O 0.20 1.62 0.52", "O -1.04 1.01 -1.07", "O 2.03 -0.18 -0.64", "O -0.69 -1.42 0.40"], "next_state_found": {"method": "HSE06", "higher_by_eV": {"HSE06": 0.1}, "net_spin_μB": 0, "structure": "One Li lies between the sites, with 4 O at 1.72 to 2.32 Å. One C lies between the sites, with 3 O at 1.39 to 1.52 Å. A 4-fold site of Si is empty, 1.31 Å from the Li and 1.37 Å from the C. Those two atoms are 2.45 Å apart."}}, {"method": "HSE06", "charge": -2, "stable_for_fermi_levels_eV": null, "net_spin_μB": 1, "structure": "One Li lies between the sites, with 4 O at 1.78 to 2.23 Å and 1 Si at 2.62 Å. One C lies between the sites, with 2 O at 1.36 to 1.37 Å and 1 Si at 1.90 Å. A 4-fold site of Si is empty, 2.28 Å from the Li and 1.13 Å from the C. Those two atoms are 3.11 Å apart. Of the host's other atoms, these have drawn apart: Si–O from 1.61 to 2.78 Å. Its largest moments, in μB, are 0.69 on C.", "energy_eV": {"HSE06": 201.711}, "of_which_Kumagai_Oba_correction_eV": 1.403}, {"method": "HSE06", "charge": -3, "stable_for_fermi_levels_eV": null, "net_spin_μB": 0, "structure": "One Li lies between the sites, with 4 O at 1.76 to 2.28 Å. One Si lies between the sites, with 3 O at 1.55 to 1.68 Å and 1 C at 1.99 Å. One C lies between the sites, with 2 O at 1.44 to 1.45 Å and 2 Si at 1.99 to 2.08 Å. A 4-fold site of Si is empty, 2.66 Å from the Li, 1.09 Å from the Si and 3.08 Å from the C. A 4-fold site of Si is empty, 2.18 Å from the Li, 2.32 Å from the Si and 1.89 Å from the C. The two empty sites are 3.06 Å apart.", "energy_eV": {"HSE06": 209.134}, "of_which_Kumagai_Oba_correction_eV": 2.966}], "search": {"charges_tried": [-3, -2, -1, 0, 1, 2, 3], "r2SCAN_relaxations_in_the_small_cell": 398, "r2SCAN_relaxations_in_the_main_cell": 54, "HSE06_relaxations": 26}, "host_crystal": {"lattice": "relaxed in r²SCAN", "primitive_cell_Å": ["4.9208 0.0000 0.0000", "-2.4604 4.2615 0.0000", "0.0000 0.0000 5.4165"], "atoms_Å": ["Si 2.3079 0.0000 3.6110", "Si -1.1539 1.9987 1.8055", "Si 1.3064 2.2628 0.0000", "O -1.0889 3.1153 2.9720", "O 0.3069 1.7608 1.1665", "O 0.7820 3.6469 4.7775", "O 3.2424 0.6146 2.4444", "O 1.3715 1.1462 4.2499", "O 2.7673 2.5007 0.6389"], "static_permittivity_in_r2SCAN_xx_yy_zz": [4.4, 4.4, 4.6], "supercells": {"small": {"atoms": 72, "nearest_image_Å": 10.1}, "main": {"atoms": 144, "nearest_image_Å": 13, "matrix": [[-2, 1, 0], [-2, -3, 0], [2, 1, 2]], "k_point": [0.23, -0.23, -0.25]}, "large": {"atoms": 288, "nearest_image_Å": 16.9}}}, "notes_on_the_results": {"notes_with_values_in_HSE06_unless_they_name_another_method": ["In r²SCAN, at some Fermi levels, the atoms of C_Si–Li_i are lower as another defect of charge -2, which isn't counted. There: One Li lies 0.31 Å from a 4-fold site of Si, with 4 O at 1.77 to 2.05 Å. One C lies between the sites, with 2 O at 1.39 to 1.43 Å and 1 Si at 2.02 Å. Those two atoms are 2.46 Å apart. Its largest moments, in μB, are 0.73 on C and 0.10 on O.", "C_Si(-2) has more electrons than such parts usually hold, near the conduction band, so some may be the host's own.", "C_Si(-2) has a state in which atoms of the host have left their sites, which isn't counted, whether the host or a guest holds the further electrons. It would lie under the more positive charges for a Fermi level above 7.39 eV. The state that is given lies 0.45 eV above it.", "C_Si(+2) has a state in which atoms of the host have joined or left their sites, which isn't counted, whether the host or a guest holds the further holes. It would lie under the less positive charges for a Fermi level below 0.59 eV.", "Li_i(-1) has more of the host's atoms off their sites than at +1, so its further carriers may be held by the rearranged host as much as by the defect."]}, "run_times": ["search of many r²SCAN relaxations, four at a time, in the small cell, 10 runs (72 to 73 atoms): 615 to 1,385 s each on 16 vCPUs (AMD EPYC).", "r²SCAN relaxation, in the main cell, 55 runs: 29 to 292 s each on 8 vCPUs (AMD EPYC).", "HSE06 band edges, in the primitive cell (9 atoms): 14 s on 32 vCPUs (AMD EPYC).", "r²SCAN band edges, in the primitive cell, 2 runs (9 atoms): 5 to 16 s each on 32 vCPUs (AMD EPYC).", "HSE06 relaxation, in the main cell, 27 runs: 5 to 17 s each on one H100.", "HSE06 relaxation, in the main cell, which ended unfinished: 35 s on one H100.", "r²SCAN relaxation, in the large cell: 27 s on 32 vCPUs (AMD EPYC).", "r²SCAN relaxation, in the large cell, 4 runs: 5 to 9 s each on one H100.", "PBE0 relaxation, in the main cell, 5 runs: 5 to 11 s each on one H100.", "PBE0 band edges, in the primitive cell (9 atoms): 12 s on 32 vCPUs (AMD EPYC)."]}